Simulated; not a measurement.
{"formula": "Ni14CuSn", "space_group": "Amm2", "property": "magnetic ground state among collinear orders", "method": {"name": "r²SCAN", "program": "dft", "known_error": "On metals of V to Ni other than oxides and halides in our tests, it told rightly whether a magnet has a net moment or is an antiferromagnet in 82 of 96, made strong magnets' net moments 14% too large on average, and gave moments to 13 of 22 that have no magnetic order. Its competing phases and elements may have used any of our builds. Put on one zero, their energies agreed within 0.13 meV per atom in nine of ten, but about one magnetic run in fifty ended in another state."}, "notes": ["The moments are spins alone, and a site's is that within a sphere whose radius is about 0.4 of its atom's shortest bond.", "A label such as Ni1 counts that element's sites, in the structure's order.", "The values with spin–orbit coupling rest on a further run, with no atom moved and the spins started along c. All the others leave it out.", "Moments that are too large can reverse the polarisation's sign, as they do in iron.", "In our tests r²SCAN made most magnetic metals' net moments too large, a few by over half. A weak moment can be several times too large, and even a large one may not be real."], "caution": "Some of these results are doubtful; see the notes after them.", "structure": {"cell": {"a": 8.209, "b": 5.025, "c": 8.653}, "sites": [["Ni", "2a", 0, 0, 0], ["Ni", "2a", 0, 0, 0.5004], ["Ni", "4c", 0.2415, 0, 0.1642], ["Ni", "4c", 0.2473, 0, 0.6664], ["Ni", "4d", 0, 0.2493, 0.7487], ["Ni", "4e", 0.5, 0.2501, 0.084], ["Ni", "8f", 0.2402, 0.2462, 0.9181], ["Cu", "2b", 0.5, 0, 0.8357], ["Sn", "2b", 0.5, 0, 0.3345]], "relaxed_in": "r²SCAN", "starting_structure": "a calculated one from the Alexandria database"}, "values": {"magnetic_order": "ferromagnetic", "kind_of_order_is_decided_in_this_method": true, "net_moment_μB_per_formula_unit": 8.72, "magnetisation_T": 0.57, "site_moments_μB": {"Ni1": 0.8, "Ni2": 0.81, "Ni3": 0.71, "Ni4": 0.8, "Ni5": 0.81, "Ni6": 0.36, "Ni7": 0.67}, "spin_polarisation_at_fermi_level_percent": -72, "with_spin_orbit": {"sizes_of_spin_moments_μB": {"Ni": {"from": 0.35, "to": 0.82}}, "net_spin_moment_μB_per_formula_unit": 8.82}, "without_it_on_the_same_k_points": {"sizes_of_spin_moments_μB": {"Ni": {"from": 0.36, "to": 0.83}}, "net_spin_moment_μB_per_formula_unit": 8.87}, "list_of_orders": [{"order": "parallel spins", "energy_meV_per_magnetic_atom": 0}, {"order": "spins opposed in all of the Ni4–Ni4 pairs at 4.15 Å (0.7 μB on only 6/7 of the Ni)", "energy_meV_per_magnetic_atom": 4.8}, {"order": "no moments", "energy_meV_per_magnetic_atom": 89}]}, "ground_state": {"method": "r²SCAN", "program": "dft", "energy_above_hull_meV_per_atom": 73}, "notes_on_the_results": {"notes": ["By their coarse meshes of k-points, the list's energies can be several meV off.", "The polarisation is averaged over about 0.1 eV, and is negative since it favours the minority spin.", "This is the lowest state found from 14 collinear starts. The list's distances and energies, per magnetic atom, are from rougher runs with fewer k-points, on the structure relaxed from parallel spins. With the two compared states relaxed and with the full k-points, the best other state lies 5.4 meV per magnetic atom higher. The atoms that count as magnetic here are 6/7 of the Ni."]}}